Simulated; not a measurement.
{"formula": "CaTe2O5", "space_group": "P2_1/c", "property": "point defect", "of": {"defect": "interstitial Te"}, "method": {"name": "HSE06 supercell at one k-point, with the atoms held where r²SCAN left them after a search in PBEsol, and corrected for its size", "program": "VASP 6.6.1, with our DFT code for the band gap and the permittivities, and pydefect 0.10.1 for the correction"}, "notes": ["Charges from +4 to −2 were calculated, in a supercell of 64 atoms whose images lie 11.1 Å apart. There, at one mean-value k-point, away from Γ, VASP relaxed 23 defect structures with PBEsol, and then, with r²SCAN, the best at each charge that the defect held. A relaxation stops, often at its first step in the second functional, once it is predicted to gain under 4 meV more in the first or 8 meV in the second, and that gain is counted. One that runs out of steps may have up to 50 meV left. The size correction (after Kumagai and Oba) uses a static permittivity of 8.5 to 19.4 by axis.", "VASP then ran HSE06 on seven of the defect's structures and on the perfect cell, with the atoms held. Those are the states that were stable in r²SCAN or might become so, and the hybrid hasn't tested any other charge. The valence-band top is the perfect cell's highest level, moved by r²SCAN's step from its k-point to the true top, and the gap of 4.7 eV is HSE06's by our DFT code. These values leave out spin–orbit coupling, which hardly changes the ground state's gap.", "Each charge's spin was chosen at a k-point that splits degenerate levels, and in PBEsol unless another came close there, so a higher one may be the true one. Only its likeliest places were calculated, so a lower one may have been missed. Only the nearest neighbours are listed, so longer bonds may be left out.", "The remaining notes are on the crystal's structure and ground state.", "The gap in r²SCAN is typically 20 to 30% too narrow, by our tests."], "caution": "Some of these results are doubtful; see the notes after them.", "values": {"host_band_gap_eV": 4.72, "stable_charges": null, "transition_levels": [{"charges": "+4/+2", "above_valence_band_eV": 1.4, "below_conduction_band_eV": 3.32}, {"charges": "+2/0", "above_valence_band_eV": 2.22, "below_conduction_band_eV": 2.49}, {"charges": "0/-1", "above_valence_band_eV": 2.71, "below_conduction_band_eV": 2.01}, {"charges": "-1/-2", "above_valence_band_eV": 3.14, "below_conduction_band_eV": 1.57}]}, "structure": {"cell": {"a": 9.469, "b": 5.735, "c": 11.093, "beta": 114.76}, "sites": [["Ca", "4e", 0.0221, 0.2012, 0.1396], ["Te", "4e", 0.2612, 0.6809, 0.2215], ["Te", "4e", 0.3492, 0.143, 0.4901], ["O", "4e", 0.1171, 0.6428, 0.5866], ["O", "4e", 0.1391, 0.511, 0.2855], ["O", "4e", 0.2043, 0.522, 0.8453], ["O", "4e", 0.2253, 0.0883, 0.5977], ["O", "4e", 0.4779, 0.6066, 0.0909]], "relaxed_in": "r²SCAN", "starting_structure": "a measured one from the Crystallography Open Database"}, "ground_state": {"method": "r²SCAN", "program": "our DFT code", "energy_above_hull_meV_per_atom": 0, "magnetic_order": "none"}, "notes_on_the_results": {"notes": ["The study in r²SCAN has these doubts. A separate search, for the crystal's doping limits, found this defect lower, with a formation energy at the valence-band top of −4.28 eV at a charge of +6. So which charges are stable isn't settled, nor is any level or energy that this undercuts. The hybrid ran only on its structures, so a level beside a charge of +6 isn't settled here either.", "As the Fermi level rises through the gap, the defect's charge seems to go from +4 to +2, then 0, then −1, then −2. (+4/+2) lies 1.40 eV above the valence-band top and 3.32 eV below the conduction-band bottom. It takes more than one electron at once (negative U), and there the charge +3 lies 0.64 eV higher. (+2/0) lies 2.22 eV above the valence-band top and 2.49 eV below the conduction-band bottom. It takes more than one electron at once (negative U), and there the charge +1 lies 0.31 eV higher. (0/−1) lies 2.71 eV above the valence-band top and 2.01 eV below the conduction-band bottom. (−1/−2) lies 3.14 eV above the valence-band top and 1.57 eV below the conduction-band bottom.", "Counting from the valence-band top, the study from r²SCAN's energies, in the same gap, has (+4/+2) at 1.29 eV; (+2/0) at 2.16 eV; (0/−1) at 2.75 eV; (−1/−2) at 3.11 eV.", "At a charge of +4, it has 4 O at 1.90 to 2.28 Å, and one O atom has moved 0.9 Å towards it. At a charge of +2, it has 2 O at 1.89 Å, and one Te atom has moved 1.5 Å away from it. At a charge of 0, it has 1 O at 1.91 Å, and one O atom has moved 2.7 Å off its site. At a charge of −1, with one unpaired electron and 59% of the atoms' spin on one Te and one O, it has 1 O at 2.54 Å and 1 Te at 2.83 Å. At a charge of −2, it has 4 Te at 2.76 to 3.26 Å and 1 O at 2.77 Å, and one O atom has moved 0.8 Å away from it.", "At a charge of +2, HSE06 leaves a force of 0.9 eV/Å, net of any in the perfect cell, on an atom, so that state might gain up to some tenths of an eV by relaxing.", "At a charge of +4 at least one starting structure didn't settle, or rearranged the whole cell, and is left out. The search stops at a charge of +4, though the defect has more electrons to lose. So a level may be missing where the Fermi level is low.", "HSE06 often makes so wide a gap too narrow, by a few tenths of an eV or, in the widest, by over 2 eV, so levels may lie further from one edge or both than is given, and one just inside the true gap may be missed."], "on_the_method": {"known_error": "This sort of defect wasn't checked systematically, but donors' levels deeper than 0.1 eV were 0.3 eV from measured ones on average, and anion vacancies' 0.5 eV."}}, "run_times": {"this_property": ["Our DFT code, r²SCAN single point (32 atoms, 16 k-points): 23 s on 4 vCPUs (Intel Xeon 6975P-C).", "Our DFT code, HSE06 single point with band energies (32 atoms, 12 k-points, bands at 1 k-point): 3.1 min on 16 vCPUs (AMD EPYC).", "Our DFT code, r²SCAN single point with band energies (32 atoms, 45 k-points, bands at 4 k-points): 37 s on 16 vCPUs (Intel Xeon).", "Our DFT code, r²SCAN DFPT Γ-point phonons, permittivity and Born charges with their ground state (32 atoms, 16 k-points, further k-points of its own for the field's response): 2.4 min on 16 vCPUs (Intel Xeon).", "pydefect, finite-size charge corrections, 30 runs: 1 to 3 s each on 4 vCPUs, summing to 59 s.", "Its runs, timed or not, include those on the perfect crystal, and the semilocal search for the defect's structures."]}}